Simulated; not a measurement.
{"formula": "SrTiSi2O7", "space_group": "Cmcm", "property": "effective masses", "method": {"name": "r²SCAN without spin–orbit coupling or phonons, as the bare bands' conductivity masses, averaged over each edge's carriers at 300 K", "program": "The DFT code and BoltzTraP2 26.3.1", "known_error": "We have no test on bands as narrow as its electrons', whose masses depend strongly on the functional, and whose real carriers often hop as small polarons, while in our tests the holes' masses of nine semiconductors were 13% off HSE06's."}, "notes": ["A carrier's mass is the harmonic mean over directions.", "The distance to the next band is the least at one k-point, among the states within 0.1 eV of the edge.", "Values are capped at 50 mₑ. A heavier mass is only rough, and the interpolation's noise can make it far too light.", "Coordinates of k are in the reciprocal axes of the conventional cell.", "The remaining notes are on the crystal's structure and ground state.", "In a wide-gap oxide of Ti, V, Nb, Ta, Mo or W, the gap in r²SCAN is typically 0 to 15% below the measured edge of absorption, by our tests."], "structure": {"cell": {"a": 5.352, "b": 14.46, "c": 7.083}, "sites": [["Sr", "4c", 0, 0.3011, 0.25], ["Ti", "4c", 0, 0.6085, 0.25], ["Si", "8f", 0, 0.1092, 0.5251], ["O", "4a", 0, 0, 0], ["O", "4c", 0, 0.4934, 0.25], ["O", "4c", 0, 0.8606, 0.25], ["O", "16h", 0.25, 0.154, 0.0622]], "relaxed_in": "r²SCAN", "starting_structure": "a calculated one from the Materials Project"}, "values": {"electron_mass_mₑ": 4.5, "electron_masses_by_direction_mₑ": {"along a": 1.7, "along c": 14, "along b": "over 50"}, "electron_density_of_states_mass_mₑ": 7.4, "effective_density_of_conduction_states_at_300_K_per_cm3": 5.1e+20, "conduction_bottom_at": "zone-boundary point k = (0, 1, 0)", "distance_to_the_next_conduction_band_eV": 0.0, "hole_mass_mₑ": 1.6, "hole_masses_by_direction_mₑ": {"along c": 1.0, "along a": 1.1, "along b": "over 50"}, "hole_density_of_states_mass_mₑ": 4.9, "effective_density_of_valence_states_at_300_K_per_cm3": 2.8e+20, "valence_top_at": "near k = (0, 0.16, 0.47)", "distance_to_the_next_valence_band_eV": 0.0}, "ground_state": {"method": "r²SCAN", "program": "dft", "energy_above_hull_meV_per_atom": 13, "magnetic_order": "none"}, "notes_on_the_results": {"notes": ["Electrons, whose edge lies at the zone-boundary point k = (0, 1, 0): 1.71 mₑ along a, 13.8 along c and 300 along b, with a harmonic mean of 4.55. Their density-of-states mass, with all bands and valleys, is 7.41 mₑ. At the edge's own wavevector, the next band lies 0.06 eV higher. Among the states within 0.1 eV of the edge, that vertical distance falls to zero.", "Holes, whose edge lies at a point near k = (0, 0.16, 0.47): 1.02 mₑ along c, 1.08 along a and 230 along b, with a harmonic mean of 1.56. Their density-of-states mass, with all bands and valleys, is 4.95 mₑ. At the edge's own wavevector, the next band lies 0.02 eV lower. Among the states within 0.1 eV of the edge, that vertical distance falls to zero."]}, "run_times": {"this_property": ["r²SCAN single point with band energies, 6 runs (22 atoms, 48 k-points): from 9 s (bands at 140 k-points) to 40 s (bands at 320 k-points) on 16 vCPUs, summing to 2.5 min.", "r²SCAN single point with band energies (22 atoms, 48 k-points, bands at 1 k-point): 16 s on 4 vCPUs (AMD EPYC).", "BoltzTraP2, band interpolation and Boltzmann transport (22 atoms, 6 bands, 541 irreducible k-points): 18 s on 4 vCPUs (AMD EPYC).", "Together these used 43 vCPU-minutes."]}}